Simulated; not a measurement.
{"material": "amorphous Ge₀.₈Mg₀.₂O₁.₈ on 4H-SiC", "family": "amorphous insulators on GaN and silicon carbide", "design": {"channel": "4H-SiC", "host": "Ge", "guest": "Mg", "share": 0.2, "nitrogen": 0}, "what": "one cell of amorphous Ge₀.₈Mg₀.₂O₁.₈", "formula": "Mg8Ge32O72", "method": "Quenched from the melt with the learned potential PET-MAD, which also gave the vibrations, and relaxed with its cell in r²SCAN (our DFT code). The gap with vibrations is from one snapshot, so its difference from the gap at rest is noisy. A gap is at Γ. It passes over one filled level for every 20 anions, and up to as many empty ones that are spread over fewer than ten atoms. The optical permittivity is from r²SCAN in VASP.", "check_against_measurements": {"summary": "Barriers for holes were compared with 18 photoemission values from three groups, mostly of simple oxides on GaN. A change of insulator within one group's values was 0.63 eV off, against 1.03 eV for predicting no change, but among the metal oxides alone it was hardly better than predicting no change. Barriers for electrons failed the same check (1.6 eV off, no better than no change), and oxynitrides, the interface's own dipole and the other properties are unchecked.", "properties": {"barrier for holes": {"bar": "missed, with an error in a change of 0.63 eV, where 0.5 was allowed and predicting no change gives 1.03", "least_change_taken_as_resolved": "0.65 eV"}}, "failed": {"barrier for electrons": "an error in a change of 1.63 eV, against a bar of 0.50 and 1.60 for predicting no change"}}, "known_limit": "Against 12 measured cases on GaN and SiC, ten of this method's conduction edges were within about 0.8 eV, as often high as low. MgO's was about 3 eV too low, and that of an oxide of Al and Ti 1.5 eV too high. So a change in the barrier for electrons between insulators was no better than predicting none.", "caveats": ["By our own rule, a cell is partly crystallised if its cations' strongest Bragg peak is over half a perfect crystal's. Glassy ones have 0.15 to 0.4 of it, and some lie between.", "The hybrid's gaps of these glasses can miss those of real films by about 2 eV either way. Silica's is 9.9 eV against a measured 8.9 (Afanas'ev and Stesmans, 2000), and MgO's barriers on GaN are 2.3 eV for holes and 0.1 for electrons, against a measured 1.2 and 2.8 (Supardan and colleagues, 2019)."], "quench_ps": 14.4, "partly_crystallised": false, "density_g_cm3": 3.535, "optical_permittivity_zz": 2.558, "gap_ev": {"r2scan": 3.221, "hse06": 4.397, "dielectric_dependent_pbe0": 6.617, "dielectric_dependent_pbe0_with_vibrations": 6.307}, "cations": {"Ge": {"anions_around": 4.125, "median_bond_angstrom": 1.756}, "Mg": {"anions_around": 4.875, "median_bond_angstrom": 2.038}}, "largest_force_left_ev_angstrom": 0.045, "structure_from_learned_potential": {"lattice_angstrom": [[11.973, 0.0, 0.0], [0.0, 11.973, 0.0], [0.0, 0.0, 11.973]], "sites_fractional": [["O", 0.3946, 0.2028, 0.2171], ["O", 0.3781, 0.8251, 0.4731], ["O", 0.7503, 0.0911, 0.5726], ["O", 0.7869, 0.4489, 0.7922], ["Ge", 0.3356, 0.0034, 0.7172], ["Ge", 0.0826, 0.3038, 0.9513], ["Ge", 0.0651, 0.2551, 0.4602], ["Ge", 0.1468, 0.4934, 0.3231], ["O", 0.4637, 0.4106, 0.1356], ["O", 0.8182, 0.7909, 0.4407], ["O", 0.5437, 0.2584, 0.606], ["Ge", 0.5955, 0.5334, 0.3894], ["O", 0.225, 0.6331, 0.9177], ["O", 0.5957, 0.9963, 0.1715], ["O", 0.8368, 0.6898, 0.9579], ["Mg", 0.3969, 0.5337, 0.2519], ["Ge", 0.4717, 0.9296, 0.5054], ["O", 0.5492, 0.2002, 0.029], ["O", 0.4519, 0.6122, 0.4014], ["Ge", 0.7589, 0.4426, 0.6484], ["O", 0.1247, 0.6342, 0.2949], ["Ge", 0.8478, 0.3638, 0.889], ["O", 0.3415, 0.8678, 0.751], ["Ge", 0.3876, 0.6835, 0.5093], ["O", 0.6218, 0.4984, 0.6414], ["O", 0.3734, 0.0901, 0.831], ["Ge", 0.4512, 0.33, 0.5163], ["O", 0.6022, 0.6664, 0.8183], ["O", 0.2549, 0.8398, 0.024], ["O", 0.7643, 0.3062, 0.6], ["O", 0.3219, 0.3028, 0.7577], ["O", 0.9152, 0.5779, 0.3197], ["O", 0.3298, 0.2651, 0.001], ["Ge", 0.8211, 0.4733, 0.2646], ["O", 0.1376, 0.8756, 0.5454], ["O", 0.6739, 0.3411, 0.1571], ["O", 0.9885, 0.076, 0.6399], ["O", 0.5258, 0.4075, 0.4175], ["O", 0.1469, 0.4292, 0.9544], ["Ge", 0.44, 0.2711, 0.098], ["Ge", 0.67, 0.7833, 0.4378], ["Ge", 0.6686, 0.2145, 0.5355], ["O", 0.9235, 0.2111, 0.4473], ["Mg", 0.1855, 0.551, 0.0604], ["O", 0.0255, 0.6491, 0.5485], ["O", 0.3114, 0.6233, 0.1443], ["O", 0.0373, 0.2412, 0.0767], ["O", 0.8084, 0.9751, 0.2851], ["Ge", 0.743, 0.9991, 0.1565], ["O", 0.774, 0.1344, 0.1181], ["Ge", 0.3454, 0.7562, 0.0935], ["Ge", 0.5235, 0.9003, 0.2542], ["Mg", 0.2829, 0.2749, 0.3153], ["O", 0.1407, 0.1196, 0.4687], ["O", 0.4732, 0.682, 0.6268], ["O", 0.1778, 0.4949, 0.7126], ["O", 0.1121, 0.2489, 0.3076], ["Ge", 0.8872, 0.0949, 0.5279], ["Ge", 0.6879, 0.2348, 0.0594], ["O", 0.8999, 0.4478, 0.9979], ["Mg", 0.0699, 0.199, 0.7256], ["Ge", 0.5668, 0.6643, 0.9605], ["O", 0.896, 0.3482, 0.2438], ["Ge", 0.5329, 0.5866, 0.7181], ["O", 0.6383, 0.7468, 0.0587], ["O", 0.7506, 0.2669, 0.9322], ["O", 0.2474, 0.6512, 0.5291], ["Mg", 0.4928, 0.1566, 0.3421], ["O", 0.7921, 0.9121, 0.0512], ["O", 0.7574, 0.5356, 0.1496], ["O", 0.9717, 0.2914, 0.847], ["Ge", 0.3177, 0.4397, 0.7134], ["Ge", 0.1366, 0.7333, 0.5843], ["O", 0.1568, 0.1984, 0.8731], ["O", 0.1996, 0.0595, 0.6833], ["Ge", 0.7826, 0.766, 0.0697], ["O", 0.4179, 0.5199, 0.7842], ["O", 0.4821, 0.9906, 0.3677], ["O", 0.946, 0.976, 0.4618], ["Ge", 0.6143, 0.4754, 0.1316], ["Ge", 0.0306, 0.3162, 0.2016], ["Mg", 0.8743, 0.6296, 0.4781], ["Ge", 0.8988, 0.8858, 0.3557], ["Ge", 0.3061, 0.2114, 0.8693], ["Ge", 0.9906, 0.6808, 0.2351], ["O", 0.0141, 0.8112, 0.3104], ["O", 0.5633, 0.5585, 0.2443], ["O", 0.6234, 0.8056, 0.3028], ["O", 0.426, 0.0283, 0.5997], ["Ge", 0.9388, 0.5886, 0.976], ["O", 0.074, 0.3043, 0.601], ["O", 0.7294, 0.4592, 0.3758], ["Ge", 0.1126, 0.0169, 0.5688], ["O", 0.0726, 0.422, 0.4296], ["O", 0.9976, 0.584, 0.8414], ["O", 0.5898, 0.5246, 0.9955], ["O", 0.8562, 0.7462, 0.1927], ["Ge", 0.1383, 0.6027, 0.8097], ["O", 0.6709, 0.6405, 0.4671], ["O", 0.1066, 0.4411, 0.1859], ["O", 0.4345, 0.7249, 0.9718], ["O", 0.87, 0.5089, 0.5861], ["Mg", 0.0383, 0.4742, 0.5858], ["O", 0.3789, 0.2325, 0.4386], ["O", 0.4124, 0.8278, 0.204], ["Mg", 0.2911, 0.7829, 0.875], ["O", 0.6363, 0.1908, 0.3997], ["O", 0.6067, 0.8748, 0.5317], ["O", 0.152, 0.7288, 0.7322], ["O", 0.0267, 0.6296, 0.0902], ["O", 0.282, 0.4412, 0.3228], ["O", 0.362, 0.4315, 0.5755]]}, "structure_after_r2scan": {"lattice_angstrom": [[12.056, 0.41, -0.033], [0.41, 12.023, -0.197], [-0.033, -0.197, 11.911]], "sites_fractional": [["O", 0.4039, 0.2064, 0.2041], ["O", 0.3691, 0.8339, 0.4804], ["O", 0.7577, 0.0981, 0.5653], ["O", 0.7758, 0.4406, 0.7864], ["Ge", 0.3338, 0.0011, 0.7292], ["Ge", 0.0816, 0.3141, 0.9485], ["Ge", 0.0741, 0.2424, 0.4566], ["Ge", 0.1494, 0.4916, 0.3273], ["O", 0.4702, 0.4148, 0.1384], ["O", 0.816, 0.7953, 0.4437], ["O", 0.5517, 0.2665, 0.5967], ["Ge", 0.5977, 0.5363, 0.3929], ["O", 0.2222, 0.6286, 0.9273], ["O", 0.5824, 0.0075, 0.1859], ["O", 0.8245, 0.6817, 0.9614], ["Mg", 0.3998, 0.5339, 0.2589], ["Ge", 0.4633, 0.9337, 0.5078], ["O", 0.5564, 0.2078, 0.0153], ["O", 0.4541, 0.6194, 0.4075], ["Ge", 0.7618, 0.4447, 0.6392], ["O", 0.1183, 0.6288, 0.2927], ["Ge", 0.8452, 0.361, 0.8836], ["O", 0.332, 0.8678, 0.7637], ["Ge", 0.3851, 0.6933, 0.5155], ["O", 0.6238, 0.5062, 0.6284], ["O", 0.3751, 0.0908, 0.8399], ["Ge", 0.4568, 0.3338, 0.5033], ["O", 0.5989, 0.6599, 0.8231], ["O", 0.2393, 0.8364, 0.0308], ["O", 0.7703, 0.3116, 0.5797], ["O", 0.341, 0.3028, 0.7524], ["O", 0.9132, 0.576, 0.3254], ["O", 0.3359, 0.2879, 0.9954], ["Ge", 0.8237, 0.4726, 0.2702], ["O", 0.1301, 0.8687, 0.5583], ["O", 0.6818, 0.3386, 0.1538], ["O", 0.992, 0.0817, 0.6367], ["O", 0.5265, 0.4134, 0.4095], ["O", 0.1337, 0.4414, 0.9548], ["Ge", 0.4472, 0.2793, 0.0917], ["Ge", 0.6697, 0.7864, 0.4342], ["Ge", 0.6746, 0.22, 0.5223], ["O", 0.9341, 0.2074, 0.4394], ["Mg", 0.1843, 0.5538, 0.0707], ["O", 0.0279, 0.6465, 0.557], ["O", 0.31, 0.6268, 0.1534], ["O", 0.0485, 0.2448, 0.0708], ["O", 0.7945, 0.9755, 0.2903], ["Ge", 0.7291, 0.9975, 0.161], ["O", 0.7681, 0.1226, 0.1134], ["Ge", 0.3366, 0.7551, 0.0979], ["Ge", 0.5152, 0.902, 0.2541], ["Mg", 0.2915, 0.277, 0.307], ["O", 0.1475, 0.1027, 0.467], ["O", 0.4685, 0.6912, 0.635], ["O", 0.1825, 0.4906, 0.7152], ["O", 0.1241, 0.2417, 0.3069], ["Ge", 0.8937, 0.0994, 0.5222], ["Ge", 0.6934, 0.2326, 0.0523], ["O", 0.8987, 0.4462, 0.991], ["Mg", 0.0768, 0.1992, 0.7236], ["Ge", 0.5595, 0.6575, 0.9644], ["O", 0.9053, 0.3471, 0.2449], ["Ge", 0.5317, 0.5883, 0.7164], ["O", 0.6244, 0.7405, 0.0657], ["O", 0.7646, 0.2594, 0.9306], ["O", 0.2504, 0.6545, 0.5326], ["Mg", 0.5036, 0.1486, 0.3258], ["O", 0.7693, 0.9006, 0.056], ["O", 0.7574, 0.5308, 0.154], ["O", 0.9749, 0.2927, 0.8411], ["Ge", 0.3259, 0.4387, 0.7089], ["Ge", 0.1344, 0.7285, 0.5957], ["O", 0.1683, 0.2163, 0.8658], ["O", 0.198, 0.0599, 0.6888], ["Ge", 0.7667, 0.7565, 0.077], ["O", 0.4222, 0.5202, 0.7782], ["O", 0.4707, 0.9926, 0.3718], ["O", 0.9473, 0.9744, 0.4567], ["Ge", 0.6176, 0.4742, 0.1343], ["Ge", 0.0401, 0.3139, 0.2023], ["Mg", 0.8769, 0.6333, 0.4868], ["Ge", 0.8907, 0.8854, 0.3565], ["Ge", 0.3151, 0.2229, 0.8667], ["Ge", 0.981, 0.6747, 0.2371], ["O", 0.0048, 0.808, 0.3029], ["O", 0.5641, 0.5615, 0.2476], ["O", 0.622, 0.8078, 0.2982], ["O", 0.421, 0.0273, 0.6135], ["Ge", 0.936, 0.5841, 0.9739], ["O", 0.0817, 0.2988, 0.596], ["O", 0.7318, 0.4556, 0.3789], ["Ge", 0.1169, 0.012, 0.5724], ["O", 0.08, 0.4218, 0.4295], ["O", 0.9947, 0.5901, 0.8396], ["O", 0.5925, 0.5186, 0.9967], ["O", 0.8418, 0.7386, 0.1998], ["Ge", 0.1374, 0.5961, 0.819], ["O", 0.6752, 0.6455, 0.4635], ["O", 0.1148, 0.4327, 0.1887], ["O", 0.4244, 0.7176, 0.9748], ["O", 0.8733, 0.5109, 0.5903], ["Mg", 0.043, 0.4701, 0.5863], ["O", 0.3904, 0.2332, 0.4277], ["O", 0.4064, 0.8357, 0.2011], ["Mg", 0.2752, 0.7793, 0.878], ["O", 0.6413, 0.19, 0.3866], ["O", 0.5999, 0.8765, 0.5313], ["O", 0.1529, 0.7222, 0.7436], ["O", 0.0191, 0.6242, 0.0916], ["O", 0.288, 0.4425, 0.3229], ["O", 0.3611, 0.4323, 0.5686]]}, "run_times": ["r²SCAN and HSE06 on the channel's crystal in our DFT code (8 atoms): 8 s on 16 vCPUs (Intel Xeon).", "melt, quench and vibrations of the glass with PET-MAD, 6 runs (112 atoms): 919 to 2,977 s each on 4 vCPUs (AMD EPYC, Intel Xeon).", "r²SCAN relaxation of the glass in our DFT code, 6 runs (112 atoms): 230 to 579 s each on 16 vCPUs (AMD EPYC, Intel Xeon).", "levels of the glass in our DFT code, once with HSE06 and twice with dielectric-dependent PBE0, 6 runs (112 atoms): 541 to 1,096 s each on 16 vCPUs (Intel Xeon).", "melt and quench of the insulator on the channel with PET-MAD, 10 runs (292 atoms): 1,244 to 2,317 s each on 16 vCPUs (AMD EPYC).", "r²SCAN relaxation of the stack in our DFT code, 10 runs (388 atoms): 283 to 637 s each on 16 vCPUs (AMD EPYC, Intel Xeon)."]}